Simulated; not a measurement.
{"guest": "Cu", "face": "RuAl(100)", "about": "Cu in place of Ru, from the face inwards. That bears on whether it gathers at the face of a growing film of RuAl, or is buried in it. The face was cut from the crystal with a = 2.99 Å, with Al outermost.", "method": "Plane-wave PAW DFT in VASP 6.6.1, with its usual datasets at 450 eV. rev-vdW-DF2 made the structures, from the proposals of the learned potential PET-MAD. RPBE, BEEF-vdW and r²SCAN+rVV10 are single points on those, with all lengths scaled to each one's own lattice. The face is an ideal one, in a small cell with no other defect, and energies are electronic unless they say otherwise. The slab is Al40Ru32, 11.8 Å thick with its lowest 24 atoms held, in a cell of 0.72 nm² by 25.5 Å. Its k-mesh is 3×3 for structures and 4×4 shifted for energies, which are extrapolated from a Gaussian smearing of 0.2 eV, and have a dipole correction. The slab's runs have no spin, and each state was tested for a magnet from one start in rev-vdW-DF2. Against rev-vdW-DF2's, lengths are +1.0% in RPBE, +0.6% in BEEF-vdW, -0.4% in r²SCAN+rVV10. The guest is counted from solid Cu, and the atom that it replaces from solid Ru, which needn't be in equilibrium with this compound.", "search": "One Ru atom was replaced in each of 2 of its planes. At each site, PET-MAD relaxed 32 starts up to 1.5 Å off the site, and DFT the lowest one or two that stayed within 2.4 Å of it and left the other atoms on theirs. Any structure in which whole planes of the film had slid was set aside, even if lower, since these values are for the unfaulted film. The guest may be lower between the atoms, on top of the face, or where a neighbour has filled the site, none of which is sought here, and nor is any barrier.", "known_errors": ["Our check against measurements, mostly quoted ones, had only lone atoms in pure metals, with no halogen and only two on a lattice site. It added the interstitials' zero-point energies. For the deepest H's energy against the enthalpy of solution in the bulk, in 14 cases (H), rev-vdW-DF2 was off by a mean 0.11 eV (24% of their mean size), and by 21% in the changes between them, which met our mark. The first figure is 42% in RPBE, 52% in BEEF-vdW and 23% in r²SCAN+rVV10. For the face's state against the deepest, beside the enthalpy of segregation, in 15 cases (C, S, Si and H), rev-vdW-DF2 was off by a mean 0.29 eV (23% of their mean size), and by 56% in the changes between them, which missed our mark. The first figure is 25% in RPBE, 25% in BEEF-vdW and 30% in r²SCAN+rVV10. Those on a lattice site were off by 0.70 eV (50%) and 0.75 eV (79%), against measurements that we had marked beforehand as weak.", "In random samples, the differences between a case's states and tops moved by a mean 0.01 eV (1% of their mean size) and at most 0.10 eV, in 174 cases, with two more k-points each way in rev-vdW-DF2. Lone atoms' formation energies then moved by a mean 0.01 eV (1% of their mean size) and at most 0.14 eV, in 171 cases. The Bader charges' grid wasn't tested.", "Our DFT code, a second code with its own datasets, differed on the energies between states and tops by a mean 0.02 eV (1% of their mean size) and at most 0.14 eV, in 122 cases, and in r²SCAN+rVV10 by a mean 0.02 eV (1% of their mean size) and at most 0.15 eV, in 122 cases. It didn't repeat the formation energies.", "On lattice sites, a larger slab moved those differences in rev-vdW-DF2 by a mean 0.11 eV (13% of their mean size) and at most 0.53 eV, in 18 cases, and the formation energies by a mean 0.09 eV (5% of their mean size) and at most 0.59 eV, in 20 cases.", "Between the atoms, a larger slab moved those differences in rev-vdW-DF2 by a mean 0.08 eV (4% of their mean size) and at most 0.37 eV, in 9 cases, and the formation energies by a mean 0.05 eV (4% of their mean size) and at most 0.20 eV, in 9 cases.", "With three times the starts, on the same potential, 1 of 119 states and 1 of 15 tops were new or over 0.05 eV lower."], "sites": [{"site_under_the_outermost_atoms_Å": 1.3, "the_guest_lies": "in the site", "formation_energy_eV": {"rev-vdW-DF2": 0.71, "RPBE": 0.77, "BEEF-vdW": 0.84, "r²SCAN+rVV10": 0.81, "range": "0.13 eV, 17% of their mean size", "signs": "agree"}, "energy_over_that_at_4.3_Å_eV": {"rev-vdW-DF2": 0.53, "RPBE": 0.57, "BEEF-vdW": 0.59, "r²SCAN+rVV10": 0.65, "range": "0.12 eV, 21% of their mean size", "signs": "agree"}, "in_rev-vdW-DF2": {"move_off_the_site_Å": 0.17, "height_over_the_clean_face's_outermost_atoms_Å": -1.43, "nearest_neighbours_Å": {"Al": [2.6, 2.6, 2.6, 2.6, 2.61, 2.61, 2.61, 2.61], "Ru": [2.84, 2.93, 2.93, 2.93, 2.93]}, "bader_charge_e": -0.78, "largest_move_of_a_film_atom_Å": 0.08, "it_and_its_neighbours_Å": "Cu 0.00 0.00 -1.43; Al 0.00 -2.13 0.05; Al 2.13 0.00 0.06; Al -2.13 0.00 0.06; Al 0.00 2.13 0.06; Al 0.00 2.18 -2.87; Al -2.18 0.00 -2.87; Al 2.18 0.00 -2.87; Al 0.00 -2.18 -2.87; Ru 0.00 0.00 -4.27; Ru 2.06 2.06 -1.22; Ru -2.06 2.06 -1.22; Ru -2.06 -2.06 -1.23; Ru 2.06 -2.06 -1.23"}}, {"site_under_the_outermost_atoms_Å": 4.3, "the_guest_lies": "in the site", "formation_energy_eV": {"rev-vdW-DF2": 0.18, "RPBE": 0.2, "BEEF-vdW": 0.25, "r²SCAN+rVV10": 0.16, "range": "0.09 eV, 46% of their mean size", "signs": "agree"}, "in_rev-vdW-DF2": {"move_off_the_site_Å": 0.0, "height_over_the_clean_face's_outermost_atoms_Å": -4.3, "nearest_neighbours_Å": {"Al": [2.64, 2.64, 2.64, 2.64, 2.64, 2.64, 2.64, 2.64], "Ru": [2.93, 2.94, 2.94, 2.94, 2.94, 2.95]}, "bader_charge_e": -0.69, "largest_move_of_a_film_atom_Å": 0.1, "it_and_its_neighbours_Å": "Cu 0.00 0.00 -4.30; Al 2.16 0.00 -5.82; Al 0.00 -2.16 -5.82; Al -2.16 0.00 -5.82; Al 0.00 2.16 -5.82; Al 0.00 2.17 -2.79; Al -2.17 0.00 -2.79; Al 2.17 0.00 -2.79; Al 0.00 -2.17 -2.79; Ru 0.00 0.00 -7.23; Ru -2.08 -2.08 -4.29; Ru -2.08 2.08 -4.29; Ru 2.08 2.08 -4.29; Ru 2.08 -2.08 -4.29; Ru 0.00 0.00 -1.36"}}], "run_times": ["rev-vdW-DF2 single points on a crystal at several volumes in VASP, 3 runs (1 to 2 atoms): 370 to 406 s each on 16 vCPUs (AMD EPYC).", "RPBE single points on a crystal at several volumes in VASP, 3 runs (1 to 2 atoms): 24 to 45 s each on 16 vCPUs (AMD EPYC).", "BEEF-vdW single points on a crystal at several volumes in VASP, 3 runs (1 to 2 atoms): 333 to 384 s each on 16 vCPUs (AMD EPYC).", "r²SCAN+rVV10 single points on a crystal at several volumes in VASP, 3 runs (1 to 2 atoms): 81 to 132 s each on 16 vCPUs (AMD EPYC).", "a search with the learned potential PET-MAD, 3 runs (72 atoms): 40 to 42 s each on 16 vCPUs (AMD EPYC).", "rev-vdW-DF2 relaxation of a slab in VASP, with the learned potential PET-MAD choosing the steps, 4 runs (72 atoms): 890 to 1,344 s each on 16 vCPUs (AMD EPYC, Intel Xeon).", "rev-vdW-DF2 single point on a slab in VASP, with Bader's charges by critic2, 3 runs (72 atoms): 699 to 868 s each on 16 vCPUs (AMD EPYC).", "RPBE, BEEF-vdW and r²SCAN+rVV10 single points on a slab in VASP, 3 runs (72 atoms): 2,734 to 4,603 s each on 16 vCPUs (AMD EPYC, Intel Xeon).", "rev-vdW-DF2 test for spin in VASP, 3 runs (72 atoms): 2,073 to 3,832 s each on 16 vCPUs (AMD EPYC)."]}